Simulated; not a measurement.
{"formula": "BaSrMo2O8", "space_group": "I-4m2", "property": "orbital make-up of the electronic states", "method": {"name": "r²SCAN, with Löwdin's projections of the states", "program": "our DFT code", "known_error": "In our tests on 61 crystals, our DFT code and VASP agreed within 0.05 eV on a centre and 1 point on a share nine times in ten, but another choice of orbitals often changes a share by 10 to 60% of itself, and typically moves a centre by 0.1 eV, or by 0.3 for an early metal's d and 0.7 for a metal's p."}, "notes": ["Our DFT code projects the states on free atoms' orbitals, made orthogonal by Löwdin's method, and our own script averages over energy, so counts and shares are approximate.", "A shell's centre is the mean energy of the middle 80% of its filled states, over all its element's atoms, and its marks are the means around their 10% and 90% points. Its count includes its share of the bonds, so a formally empty shell has one too.", "What a shell has below the lowest energy that is counted, as in the 2s bands of N, O and F, is left out, so its count can be short.", "Energies are from the valence-band top, and states are counted down to −12 eV, or −17 for Ba 5p. A shell may have gaps between its marks, so its centre is a mean and needn't be a level. Weight in a distant band can pull a mark far out, and the centre too.", "The shares of the highest filled and the lowest empty state are means over any states that are degenerate with them. Those within 0.3 eV can differ, since a flatter band nearby can outweigh that state.", "The rest of the states lies in shells that aren't named, such as most elements' outer s, or in no orbital, as between the atoms. Most metals' empty p shells aren't projected on, so their neighbours' counts and shares take in part of that weight.", "The empty d shells of Ba and Sr are projected on for the shares, and not for the counts.", "The d shells of Ba and Sr are wide enough to take in part of the neighbours' states, so their weight in the filled states can be too high.", "These states are calculated without spin–orbit coupling, which would split Ba 5p.", "The remaining notes are on the crystal's structure and ground state.", "In a wide-gap oxide of Ti, V, Nb, Ta, Mo or W, the gap in r²SCAN is typically 0 to 15% below the measured edge of absorption, by our tests."], "values": {"filled_shells": {"Ba 5p": {"electrons_per_atom": 5.9, "centre_eV": -9.14, "lower_mark_eV": -9.2, "upper_mark_eV": -7.4}, "Mo 4d": {"electrons_per_atom": 3.4, "centre_eV": -3.12, "lower_mark_eV": -3.5, "upper_mark_eV": -2.6}, "O 2p": {"electrons_per_atom": 4.9, "centre_eV": -1.43, "lower_mark_eV": -3.4, "upper_mark_eV": -0.2}}, "shares_within_0.3_eV_of_the_valence_band_top_percent": {"O 2p": 97, "the rest": 2}, "shares_within_0.3_eV_of_the_conduction_band_bottom_percent": {"Mo 4d": 52, "O 2p": 24, "Ba 5d": 11, "Sr 4d": 10, "the rest": 3}, "shares_of_the_highest_filled_state_percent": {"O 2p": 97, "the rest": 2}, "shares_of_the_lowest_empty_state_percent": {"Mo 4d": 52, "O 2p": 19, "Ba 5d": 14, "Sr 4d": 12, "the rest": 2}}, "structure": {"cell": {"a": 7.859, "c": 6.988}, "sites": [["Ba", "2a", 0, 0, 0], ["Sr", "2c", 0, 0.5, 0.25], ["Mo", "2b", 0, 0, 0.5], ["Mo", "2d", 0, 0.5, 0.75], ["O", "8i", 0.18, 0, 0.6526], ["O", "8i", 0.3255, 0, 0.0907]], "relaxed_in": "r²SCAN", "starting_structure": "a calculated one from the Alexandria database"}, "ground_state": {"method": "r²SCAN", "program": "our DFT code", "energy_above_hull_meV_per_atom": 50, "magnetic_order": "none"}, "notes_on_the_results": {"notes": ["The highest energy at which Ba 5p holds most of the states is −9.05 eV, and the next band begins 5.35 eV above that."]}, "run_times": {"this_property": ["Our DFT code, r²SCAN single point with density of states, 2 runs (12 atoms, 5×5×5 k-mesh, 11×11×11 k-mesh for the density of states): 26 to 33 s each on 16 vCPUs (AMD EPYC).", "Of these, the runs added for the analysis of the shells (methods run: r²SCAN) used 6.9 vCPU-minutes.", "Of these, the runs added for the analysis of the band edges (methods run: r²SCAN) used 8.8 vCPU-minutes.", "A calculation may also rest on runs that weren't added for it."]}}